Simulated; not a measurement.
{"formula": "CsAg5Te3", "space_group": "P4_2/mnm", "property": "relaxed structure and ground state", "method": {"name": "revPBE", "program": "dft", "in_general": "The crystal is relaxed with density functional theory in a plane-wave PAW code, using revPBE, a GGA functional, with spin. DFT starts from a learned potential's guess (PET-MAD or PET-OMat) where that lies near the starting structure, and from the starting structure too where the guess goes far. A few collinear magnetic orders are tried wherever a moment survives, and the relaxation keeps the starting symmetry unless such an order lowers it. All this is at 0 K, for perfectly ordered crystals, without zero-point energy, spin–orbit coupling, a Hubbard U or long-range dispersion forces.", "caveats": ["Spin–orbit coupling, which is left out, may narrow or close this gap. In our tests on 257 tellurides, pooled over methods from PBE and r²SCAN to hybrids and G₀W₀, it took 0.2 eV off the gap in the median, and up to 0.6."]}, "values": {"volume_Å3_per_atom": 30.29, "density_g_per_cm3": 6.43, "formation_energy_eV_per_atom": -0.314, "band_gap_eV": 0.17, "least_direct_gap_eV": 0.17, "magnetic_order": "none"}, "structure": {"cell": {"a": 15.167, "c": 4.74}, "sites": [["Cs", "4f", 0.1128, 0.1128, 0], ["Ag", "4g", 0.1779, 0.8221, 0], ["Ag", "8i", 0.0187, 0.3944, 0], ["Ag", "8i", 0.212, 0.4235, 0], ["Te", "4f", 0.3951, 0.3951, 0], ["Te", "8i", 0.1678, 0.6163, 0]], "relaxed_in": "revPBE", "starting_structure": "a measured one from the Crystallography Open Database", "before_relaxation": {"space_group": "P4_2/mnm", "cell": {"a": 14.672, "c": 4.601}, "sites": [["Cs", "4f", 0.1133, 0.1133, 0], ["Ag", "4g", 0.1762, 0.8238, 0], ["Ag", "8i", 0.0177, 0.3955, 0], ["Ag", "8i", 0.2142, 0.4184, 0], ["Te", "4f", 0.4003, 0.4003, 0], ["Te", "8i", 0.1721, 0.6154, 0]]}}, "measured": ["Measured at an unlisted temperature: a = 14.672 Å and c = 4.601 Å (Li et al., Journal of Alloys and Compounds, 1995; COD 1509919). The relaxed volume is 10.1% larger. In the measured cell, the relaxed fractional coordinates put every atom within 0.11 Å of its measured place."], "notes_on_the_results": {"notes": ["Relaxed CsAg₅Te₃: space group P4_2/mnm, 36 atoms in the primitive cell, 30.29 Å³ per atom, 6.43 g/cm³", "Neighbours: Cs has 8 Te (4 at 4.07 and 4 at 4.08 Å) [CsTe₈ cube]. Ag1 has 4 Te (2 at 2.84 and 2 at 3.13 Å) and 4 Ag at 3.28 Å [AgTe₄ tetrahedron, uneven bonds, angles 96 to 113°]. Ag2 has 3 Te (1 at 2.83 and 2 at 2.95 Å) and 8 Ag at 2.97 to 3.30 Å. Ag3 has 4 Te (1 at 2.81, 1 at 3.00 and 2 at 3.11 Å) and 5 Ag (1 at 2.97, 2 at 3.21 and 2 at 3.28 Å) [AgTe₄ tetrahedron, uneven bonds, angles 99 to 113°]. Te1 has 4 Ag (2 at 2.81 and 2 at 2.84 Å) and 4 Cs at 4.07 Å [TeAg₄Cs₄ square antiprism]. Te2 has 7 Ag at 2.83 to 3.13 Å and 2 Cs at 4.08 Å.", "Formation energy: −0.314 eV per atom, from bcc Cs (space group Im-3m), fcc Ag (space group Fm-3m) and trigonal Te (space group P3_121).", "Magnetism: no moments survive from a start with parallel spins.", "Band gap (revPBE): 0.17 eV, direct, at Γ. Spin–orbit coupling, which is left out, may narrow or close this gap. In our tests on 257 tellurides, pooled over methods from PBE and r²SCAN to hybrids and G₀W₀, it took 0.2 eV off the gap in the median, and up to 0.6."]}, "run_times": {"this_calculation": ["The learned potential PET-MAD, first guess at the structure, which DFT may not use (36 atoms): 12 s on 4 vCPUs (AMD EPYC).", "revPBE single point, 5 runs (36 atoms): from 31 s (12 k-points, light settings) to 1.8 min (12 k-points, spin-polarised) on 4 vCPUs (AMD EPYC), summing to 5.2 min.", "revPBE relaxation (36 atoms, 40 k-points, 6 steps): 77 s on 16 vCPUs (AMD EPYC).", "revPBE single point with band energies (36 atoms, 20 k-points, bands at 39 k-points): 37 s on 16 vCPUs (AMD EPYC).", "revPBE single point with band energies (36 atoms, 20 k-points, bands at 3 k-points): 39 s on 4 vCPUs (AMD EPYC).", "Together these used 55 vCPU-minutes."]}}